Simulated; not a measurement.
{"formula": "NaIn2SbO6", "space_group": "R3", "property": "relaxed structure and formation energy", "method": {"name": "r²SCAN", "program": "dft", "known_error": "On oxides and halides in our tests, it missed measured formation enthalpies by 0.07 eV per atom and volumes by 1% on average. Its competing phases and elements may have used any of our builds. Put on one zero, their energies agreed within 0.13 meV per atom in nine of ten, but about one magnetic run in fifty ended in another state."}, "notes": ["A learned potential took the relaxation's first steps, and DFT finished it. No distortion of lower symmetry was looked for, except any that an order of spins or orbitals brings, so the crystal may be unstable against one.", "The values with spin–orbit coupling rest on a further run, with no atom moved. All the others leave it out.", "The hull is built from a list of measured and predicted phases of these elements, in the same method. Most of those were relaxed by a learned potential and then loosely by DFT, which in a few left the potential's cell as it was.", "A label such as In1 counts that element's sites, in the structure's order.", "Our list of phases has no other structure of this formula, so none was compared.", "The gap of an oxide of Zn, Cd, In or tetravalent Sn in r²SCAN is often half the real one."], "structure": {"cell": {"a": 5.46, "c": 14.678}, "sites": [["Na", "3a", 0, 0, 0], ["In", "3a", 0, 0, 0.2144], ["In", "3a", 0, 0, 0.7215], ["Sb", "3a", 0, 0, 0.5174], ["O", "9b", 0.0256, 0.3388, 0.1176], ["O", "9b", 0.0656, 0.687, 0.2736]], "relaxed_in": "r²SCAN", "before_relaxation": {"source": "a calculated one from the Alexandria database", "space_group": "R3", "cell": {"a": 5.537, "c": 14.904}, "sites": [["Na", "3a", 0, 0, 0], ["In", "3a", 0, 0, 0.2157], ["In", "3a", 0, 0, 0.7233], ["Sb", "3a", 0, 0, 0.5195], ["O", "9b", 0.0255, 0.3388, 0.1195], ["O", "9b", 0.067, 0.6886, 0.2753]]}}, "values": {"formation_energy_eV_per_atom": -1.788, "energy_above_hull_meV_per_atom": 32, "cohesive_energy_eV_per_atom": 4.33, "band_gap_eV": 2.18, "gap_is_direct": false, "least_direct_gap_eV": 2.32, "density_g_per_cm3": 6.18, "volume_Å3_per_atom": 12.63, "magnetic_order": "none", "formation_energy_with_spin_orbit_eV_per_atom": -1.782, "band_gap_with_spin_orbit_eV": 2.18, "least_direct_gap_with_spin_orbit_eV": 2.32, "dimensions_of_bonding": 3, "is_polar": true, "nearest_neighbours_Å": {"Sb–O": 1.99, "In–O": 2.1, "Na–O": 2.24}, "neighbours": {"Na": "6 O (3 at 2.24 and 3 at 2.48 Å) [NaO₆ octahedron, uneven bonds, angles 77 to 106°]", "In1": "6 O (3 at 2.10 and 3 at 2.28 Å) [InO₆ octahedron, angles 77 to 104°]", "In2": "6 O (3 at 2.15 and 3 at 2.27 Å) [InO₆ octahedron, angles 71 to 103°]", "Sb": "6 O (3 at 1.99 and 3 at 2.01 Å) [SbO₆ octahedron, angles 82 to 98°]", "O1": "1 Sb at 1.99 Å, 2 In at 2.15 and 2.28 Å and 1 Na at 2.48 Å", "O2": "1 Sb at 2.01 Å, 2 In at 2.10 and 2.27 Å and 1 Na at 2.24 Å"}, "shortest_distances_of_other_pairs_Å": {"In–Sb": 3.0, "Na–In": 3.15, "Na–Sb": 3.84, "In–In": 3.93}, "lowest_mixture_of_other_formulas": [{"formula": "In2O3", "space_group": "Ia-3", "share_of_atoms": 0.5, "formation_energy_eV_per_atom": -1.851, "structure_is_from": "the Materials Project"}, {"formula": "NaSbO3", "space_group": "R-3", "share_of_atoms": 0.5, "formation_energy_eV_per_atom": -1.789, "structure_is_from": "the Materials Project"}], "energy_above_that_mixture_meV_per_atom": 32}, "notes_on_the_results": {"notes": ["Through its 6 O, Na shares a face with 1 In, edges with 3 In, and corners with 3 In and 6 Sb. Through its 6 O, In1 shares a face with 1 Na, edges with 3 Sb, and corners with 3 Na and 6 In (In–O–In 125 to 136°). Through its 6 O, In2 shares a face with 1 Sb, edges with 3 Na, and corners with 6 In (In–O–In 125 to 136°) and 3 Sb. Through its 6 O, Sb shares a face with 1 In, edges with 3 In, and corners with 6 Na and 3 In.", "The formation energy is relative to bcc Na, tetragonal In, rhombohedral Sb and O₂ molecules.", "No moments survive from a start with parallel spins.", "The band gap is indirect, from the zone-boundary point k = (0, 0.5, 1) to Γ. The least direct gap lies at Γ. Here k is in the reciprocal axes of the conventional cell."]}, "run_times": {"relaxation_and_ground_state": ["The learned potential PET-MAD, first guess at the structure, which DFT may not use (10 atoms): 8 s on 4 vCPUs (AMD EPYC).", "r²SCAN single point, 3 runs (10 atoms): from 8 s (4×4×4 k-mesh) to 18 s (7×7×7 k-mesh) on 4 vCPUs (Intel Xeon), summing to 38 s.", "r²SCAN relaxation (10 atoms, 98 k-points, 6 steps): 16 s on 4 vCPUs (Intel Xeon).", "r²SCAN single point with band energies, 2 runs (10 atoms, 98 k-points): 9 s (bands at 13 k-points) and 21 s (bands at 89 k-points) on 4 vCPUs (Intel Xeon).", "r²SCAN+SOC single point with band energies (10 atoms, 4×4×4 k-mesh, bands at 8 k-points): 24 s on 4 vCPUs (Intel Xeon).", "Together these used 7.7 vCPU-minutes."]}}